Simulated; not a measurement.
{"formula": "Ba3Mg3In8", "space_group": "Immm", "property": "electron–phonon coupling and superconductivity", "method": {"name": "Harmonic phonons and their coupling to the electrons by linear response in r²SCAN, without spin–orbit coupling, and then the isotropic Eliashberg equations, with an assumed μ* of 0.13, the conventional value (arXiv:cond-mat/9604124), which we take at the phonons' root mean square energy", "program": "dft", "known_error": "In our tests on 39 superconductors it gave 0.3 to 5.5 times the measured transition temperature, and typically 1.3 times, on 20 its λ was typically 1.5 times the value inferred from experiment, and a few metals that hardly superconduct, or don't, got transitions of up to 12 K."}, "notes": ["The mesh of phonons stands for a supercell 15 Å wide. The electrons' smearing of 0.4 eV, with which the phonons were calculated, can hide a weak charge-density wave. For the sums over the Fermi surface, the phonons and their coupling were interpolated onto a much denser mesh.", "A transition temperature of zero means that none was found down to 0.1 K."], "caution": "Some of these results are doubtful; see the notes after them.", "structure": {"cell": {"a": 5.034, "b": 10.929, "c": 14.89}, "sites": [["Ba", "2a", 0, 0, 0], ["Ba", "4i", 0, 0, 0.298], ["Mg", "2d", 0.5, 0, 0.5], ["Mg", "4h", 0, 0.1918, 0.5], ["In", "8l", 0, 0.2831, 0.1407], ["In", "8l", 0, 0.3627, 0.3403]], "relaxed_in": "r²SCAN", "starting_structure": "a calculated one from the Alexandria database"}, "values": {"electron_phonon_coupling_lambda": 0.33, "lambda_by_the_element_that_moves": {"Ba": 0.07, "Mg": 0.05, "In": 0.2}, "three_lowest_branches_share_of_lambda_percent": 13, "most_strongly_coupled_share_of_the_zone_that_gives_half_of_lambda_percent": 42, "superconducting_temperature_K": 0.0, "superconducting_temperature_at_other_mu_star_K": {"0.10": 0.1, "0.16": 0}, "superconducting_temperature_anisotropic_K": 0.0, "sommerfeld_coefficient_with_phonon_enhancement_mJ_per_K2_per_mol_of_formula_units": 13, "states_of_both_spins_at_fermi_level_per_eV_per_atom": 0.31, "plasma_energy_eV": 3.1, "root_mean_square_fermi_speed_1e6_m_per_s": 0.59, "coupling_weighted_logarithmic_mean_phonon_energy_meV": 9.9, "coupling_weighted_root_mean_square_phonon_energy_meV": 12, "lambda_times_mean_square_phonon_energy_meV2": 49, "phonon_energy_below_which_half_of_lambda_lies_meV": 9.9, "highest_phonon_energy_meV": 26}, "ground_state": {"method": "r²SCAN", "program": "dft", "energy_above_hull_meV_per_atom": 30, "magnetic_order": "none"}, "notes_on_the_results": {"notes": ["With an eighth of the points on the mesh for the Fermi surface, λ comes out within 1%. The full mesh's density of states is within 3% of the converged one. The phonons' own mesh wasn't refined. The phonons were calculated directly at none of the wavevectors that would double the primitive cell, so an instability there could be missed."]}, "run_times": {"this_property": ["r²SCAN single point (14 atoms, 45 k-points): 17 s on 4 vCPUs (Intel Xeon).", "r²SCAN single point (14 atoms, 288 k-points): 17 s on 16 vCPUs (Intel Xeon).", "r²SCAN relaxation (14 atoms, 96 k-points, 2 steps): 10 s on 16 vCPUs (Intel Xeon).", "r²SCAN DFPT electron–phonon coupling with its ground state, Boltzmann resistivity and Eliashberg equations (14 atoms, 72 k-points, 9-point q-mesh, 1,944-point fine k- and q-mesh): 75 min on 60 vCPUs (Intel Xeon).", "Together these used 75 vCPU-hours."]}}